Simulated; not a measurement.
{"formula": "Na3SbS4", "space_group": "I-43m", "property": "lattice thermal conductivity", "of": {"temperature_K": 300}, "method": {"name": "harmonic phonons by finite displacements in r²SCAN", "program": "Our DFT code for the forces and phonopy 4.13 for the interpolation, with our own scripts for the force constants and sums", "known_error": "In our tests of r²SCAN, 11 of 136 crystals with a measured structure had an imaginary mode, and in 7 crystals whose lowest mode was at 20i to 73i cm⁻¹, VASP's lay within 9 cm⁻¹ of it."}, "notes": ["The values leave out spin–orbit coupling.", "The remaining notes are on the crystal's structure and ground state.", "The gap in r²SCAN is typically 20 to 30% too narrow, by our tests."], "caution": "Some of these results are doubtful; see the notes after them.", "values": {"conductivity_W_per_m_K": null}, "structure": {"cell": {"a": 7.177}, "sites": [["Na", "6b", 0, 0.5, 0.5], ["Sb", "2a", 0, 0, 0], ["S", "8c", 0.1887, 0.1887, 0.1887]], "relaxed_in": "r²SCAN", "starting_structure": "a calculated one from the Materials Project"}, "ground_state": {"method": "r²SCAN", "program": "our DFT code", "energy_above_hull_meV_per_atom": 5, "magnetic_order": "none"}, "notes_on_the_results": {"notes": ["No conductivity was calculated, since the Boltzmann equation needs every phonon to be real.", "There are imaginary modes at 3 of the 5 wavevectors that were calculated. The lowest calculated mode is 50i cm⁻¹ at H. It has 68% of its kinetic energy on Na and 32% on S. Na moves furthest. So the crystal would distort at 0 K, unless zero-point motion prevents it. Heat can make such a structure stable, which harmonic phonons can't show.", "The remaining notes are on the crystal's structure and ground state.", "The crystal lies 5 meV per atom above another structure of this formula, a measured one (COD 4518779) in space group P-42_1c."]}, "run_times": {"this_property": ["Our DFT code, r²SCAN single point (8 atoms, 256 k-points): 11 s on 4 vCPUs (AMD EPYC).", "Our DFT code, r²SCAN single point, 20 runs: from 9 s (8 atoms, 256 k-points) to 37 s (32 atoms, 64 k-points) on 16 vCPUs (AMD EPYC), summing to 6.8 min.", "Our DFT code, r²SCAN DFPT permittivity and Born charges with their ground state (8 atoms, 5×5×5 k-mesh, further k-points of its own for the field's response): 15 s on 4 vCPUs (AMD EPYC).", "phonopy, phonon spectrum and thermal properties from given force constants (8 atoms): 2 s on 4 vCPUs (AMD EPYC).", "phonopy, phonon density of states from given force constants (8 atoms): 2 s on 4 vCPUs (AMD EPYC).", "Together these used 1.8 vCPU-hours."]}}